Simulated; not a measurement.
{"film": "IrSi", "face": "IrSi(011)", "precursor": "IrCl(CO)3", "co_reactants": ["Si2Cl6", "H2"], "about": "A calculated cycle of thermal atomic layer deposition (ALD), in growth on one face of the film itself, so it says nothing of nucleation on another material. Its values are calculated, and use a measurement only where they say so. The precursor and the process may never have been tried, and volatility wasn't calculated. * marks an adsorbed species, (g) a gas and (s) a solid. Formulas show which atoms are joined, and no multiple bonds.", "caveat": "In rev-vdW-DF2's tests of this slab with Cl, CO and an adatom, a finer k-mesh than the energies' moved an energy of adsorption by up to 0.03 eV (1.6%), and more held layers by 0.07 eV (4.1%), where the percentages are of those energies' mean size.", "series": ["Thermal ALD on IrSi(011) with Si2Cl6 and then H2, in which the metal's precursor changes", "Thermal ALD on IrSi(011) from IrCl(CO)3, in which the co-reactant changes", "Thermal ALD from IrCl(CO)3 and Si2Cl6 and then H2, in which the film or its face changes"], "conditions": "IrCl(CO)3 at 10 Pa for 2 s, then Si2Cl6 at 100 Pa for 10 s, then H2 at 100 Pa for 10 s, each followed by 5 s in vacuum.", "method": {"slab": "The slab was cut from the crystal at rev-vdW-DF2's lattice (a = 5.556, b = 3.295, c = 6.265 Å), and is 7.4 Å thick, with its lowest 50% of atoms held and Si outermost. In rev-vdW-DF2 it had the lowest surface energy, by only 1 to 3%, of 38 endings of 9 low-index faces that aren't polar, each in its smallest cell, at chemical potentials midway between those of the film's equilibria with its two neighbouring solids.", "dft": "Plane-wave PAW DFT in our DFT code. Each adsorbed fragment and each step was calculated alone on a slab about 11 to 14 Å wide. Learned potentials proposed poses and paths, and rev-vdW-DF2 gave the structures and the adsorbates' harmonic vibrations. r²SCAN+rVV10, optB88-vdW and RPBE are single points on those. optB88-vdW is close kin to rev-vdW-DF2, so their agreement shows little. RPBE has no dispersion, and can leave a molecule unbound on those structures, which acts as a false barrier to its landing, so its kinetics means little for bulky precursors.", "network": "The steps were listed by rule: the loss of each ligand, the scissions of small fragments, chosen transfers of H and of ligands, and the ways to volatile products. A step outside that list may be faster. A metal complex or silane that any of our cycles doses is taken only in the pose in which it lands, even where a step makes it on the face. Some have a form that is lower by 0.2 to about 2 eV, so such a step can be far too slow. No step here joins C* to C2*, which can matter. ", "rates": "Harmonic transition-state theory, on the adsorbates' own modes less a saddle's lowest, with those under 50 cm⁻¹ raised to that, and ideal gases with their full entropy. There's no tunnelling, and equivalent paths count once. Diffusion and a molecule's landing in its adsorbed state are assumed to have no barrier. An atom joins or leaves a solid, with no barrier, as a bare adatom. On a flat face a lone one usually lies well above the solid, so the last ligand may leave more easily at a real step or island. A metal atom can also do so with one of the face's O, as at a kink, and in a further run with one halogen. Either can give etching, which may or may not be real. Where DFT's layers of a compound film's own elements, or of Al or Zn, gather into islands, atoms also pass straight between those and the solids, which can speed etching as well as growth, though a step's values are a lone adatom's. Other atoms first have to leave theirs.", "simulation": "Our own mean-field rate equations, with 15 sites a nm² and nothing fitted to measurements, ran from the clean face for up to 100 cycles. Residues can go on building up for thousands, so even a growth that isn't marked as still changing may later fall, or stop. By-products never return, one with a metal, Si or B but no C or H leaves no faster than its vapour pressure in that functional allows (where it isn't also a reactant, and the calculated solids and 100 Pa of O2 can make it up; RPBE's is often many powers of ten above the others', and can give false etching), and the face keeps its structure. In a cycle, residues stay on top and block the face, and a solid that their chemical potentials favour is only noted. The precursor was also run by itself, on the steps that all its cycles on this face share, and once more with its metal's carbides, nitrides, oxides and phosphides free to grow and one atomic layer of the film within reach. Any carbon of its own can also become graphite, with no barrier, in a third such run, and in no other. In those three its own O, and its N except on a nitride, are crowded as its other fragments are. No other solid has a surface of its own, so the model can miss the growth of an oxide that ends a real window. The cycles ended sooner only where they repeated exactly, or were very slow to integrate. Any others are marked as still changing if their deposit varied by over 5% plus 0.005 atoms a nm² in the last 30, unless they swing. A swing's mean can depend on the time steps. The metal and each calculated compound of the film's two elements can grow, with no barrier to nucleation or to mixing, though a bare metal atom reaches a compound only through its pure solid, and one atomic layer of the earlier film can react in each cycle, or in the whole of a reactant's run by itself. Many windows rest on that depth. Si or B that nothing takes up stays adsorbed, so its dose limits itself by assumption. Bare foreign adatoms that are under 1e-20 a site name no solid, unless the face also holds islands of them, or bare carbon chains. A gas whose solids weren't calculated is assumed to have another halide's vapour pressure: IrCl3 takes IrI3's. In rev-vdW-DF2 at 300 °C, 37 pairs of one metal's like chlorides, bromides and iodides, of which at least one was under 100 Pa, differed by a mean 0.8 powers of ten (6% of the free energy of vaporisation), and Mo's and Rh's fluorides by up to 4.", "crowding": "A fragment's binding weakens as in DFT's layers of it, or of one with the same two or more atoms other than H, and steeply beyond the densest, which a small cell can make too sharp for a large ligand. Any other, and NH3, is raised by the layer's spreading pressure times its van der Waals footprint, and if it's volatile by at most its binding. Any attraction in DFT's layers is left out, unless single atoms gather into islands. A gas with a calculated vapour pressure counts as volatile above 1e-4 Pa, a sharp switch that can itself start or stop the growth. Only this cycle's own layers lend their curves, so another cycle on this face may crowd the same fragment differently. A molecule that may lie on top of the layer takes almost no room, so one that evaporates slowly can pile up past a layer. A metal complex's saddle is raised as its reactants are, and any other by the mean of its two sides. There are no hydrogen bonds between unlike species, so NH3 and H2O are hindered too much. In 5678 of our rev-vdW-DF2 calculations of a fragment or a saddle in a layer of another, made after this rule was chosen, the mean rise was 0.52 eV, and 0.80 eV by this rule, whose mean error was 0.50 eV (77% of the rises' mean size). 40% of those layers were of O, CO, Cl or F, and 75% on pure metals. A full layer can jam, since a step's products need their whole size in it, which can give a false lack of growth. Growth can be very sensitive to those sizes: making one residue 7% smaller cut one cycle's a hundredfold, and giving fragments that differ only in H their own sizes, in place of one, moved some onsets by over 200 K, in several functionals alike. The model also assumes that H crowds only H, that bare metal atoms crowd only each other, that a co-reactant's own O, N, halogen, Si, B, Al or Zn species crowd only each other (but for O beside a halide or oxide precursor), and that all the rest crowd each other. In DFT's layers those groups do crowd each other. The assumption stands in for a real layer's defects and for reactions on top of it, so the groups' amounts can add up to more than a real face holds. One further run has a single group."}, "checks_against_measurements": ["This model missed our pass mark against published processes (70% of each outcome right, and temperatures within 50 K, better than guessing their median and 75% in order). So did an earlier version, whose cases guided its changes. It ran at its own doses, on flat faces, and is fitted to no case, but wasn't built blind to any. Growth counted, self-limited or not, at any temperature that the paper tried, unless one foreign solid stayed favoured. The figures are rev-vdW-DF2's. Its new cases are too few for a pass. Of 6 processes that grew the metal, it grew it in 3, but all of those are just old cases with one more dose. In 6 that grew an oxide or a nitride, it grew no metal, but nothing else either. For 7 precursors, its temperatures of decomposition were a mean 219 K from the published ones (42% of the absolute temperature; +162 K with its sign), or 120 K (23%; +40 K) if their carbon can become graphite, against 85 K for guessing their median. Many of the published ones are only upper bounds, and one is disputed. On the old cases, which are no test of the changes, it grew the metal in 19 of the 24 that did (RPBE in 4, and rev-vdW-DF2 in 2 if every adsorbate crowds every other), and wrongly in 3 of the 11 that didn't. It was off by 78 K (16%; +58 K) in 18 lowest reported temperatures of growth, against 47 K for guessing, and by 267 K (50%; +255 K) in 8 of decomposition, or 126 K (24%; +37 K) with graphite, against 86 K. Temperatures outside 50 to 650 °C count as those ends, and without graphite 9 of the 15 precursors didn't decompose below 650 °C. Most of the processes that grew the metal burn the ligands of Ru, Rh or Ir, and none confirms the model's growth from a chloride, or of a silicide or an aluminide.", "Against the tabulated enthalpies of 26 whole reactions of 12 precursors (halides, carbonyls and RuO₄), for each molecule of precursor, the mean absolute error was 1.57 eV (47% of the mean size) in rev-vdW-DF2, 1.59 (47%) in r²SCAN+rVV10, 1.94 (57%) in optB88-vdW and 1.76 (52%) in RPBE. Every one was too far uphill in every method, so the methods' spread doesn't show this error. VASP repeated three of them in all but RPBE, and was a further 0.05 to 0.36 eV uphill (2% to 13% of the error). In rev-vdW-DF2, 93 differences between them of over 0.3 eV (5.1 on average) were 15% off, and 95% had the right sign. So rev-vdW-DF2 missed our pass mark (0.5 eV and 15%). For 3 that burn two precursors' ligands, the mean absolute error was 5.53 eV (8.9% of the mean size) in rev-vdW-DF2, 4.46 (7.1%) in r²SCAN+rVV10, 5.67 (9.1%) in optB88-vdW and 4.88 (7.8%) in RPBE. So rev-vdW-DF2 missed our pass mark (the same).", "Against 15 barriers of small molecules on Ru, Rh, Ir and NiAl, derived from measurements (three are those of functionals that match molecular beams, one of them RPBE), the mean absolute error was 0.41 eV (46% of the mean size) in rev-vdW-DF2, 0.50 (55%) in r²SCAN+rVV10, 0.35 (39%) in optB88-vdW and 0.16 (18%) in RPBE. On average rev-vdW-DF2 put the 7 from the gas 0.56 eV (77%) too low, the 5 splittings on the surface 0.29 eV (31%) too low and the 3 recombinations 0.28 eV (22%) too high. In rev-vdW-DF2, 29 differences between them of over 0.2 eV (0.87 on average) were 58% off, and 86% had the right sign. So rev-vdW-DF2 missed our pass mark (0.2 eV and 25%, with differences under 50% off and 85% right in sign). RPBE met it. Trends between faces are barely tested. No measured case had a halogen, a precursor or a large ligand, or was on Mo or a silicide.", "Against 9 binding energies of H, O and small molecules on Ru, Rh and Ir, derived from measurements, the mean absolute error was 0.33 eV (29% of the mean size) in rev-vdW-DF2, 0.49 (43%) in r²SCAN+rVV10, 0.33 (29%) in optB88-vdW and 0.29 (25%) in RPBE. In rev-vdW-DF2, all of them were too strong. RPBE's error is mostly that of NH₃ and two alkanes, which it binds too weakly or not at all. In rev-vdW-DF2, 7 differences between them of over 0.2 eV (0.61 on average) were 25% off, and 100% had the right sign. So rev-vdW-DF2 missed our pass mark (0.2 eV and 25%, with differences under 50% off and 85% right in sign). Trends between faces are barely tested. No measured case had a halogen, a precursor or a large ligand, or was on Mo or a compound."], "this_network": {"fragments": 62, "steps": {"with a saddle": 85, "with no saddle on their lowest proposed path": 7, "with an estimated top": 5, "dropped, since a fragment of theirs falls apart by itself": 1}, "layers": 16}, "how_steps_are_given": "Each functional's list is the reaction energy and the barrier (electronic, in eV), and log10 of the rate constant per second at 200, 300 and 400 °C. All are for the bare face, and count from reactants that lie apart, so crowding changes them. A rate is the constant times each reactant's coverage, and a landing's is for one site at its dose's pressure. The bonds and the prefactor are rev-vdW-DF2's, and the prefactor goes with the electronic barrier at 300 °C. The lists of fastest steps rank only scissions, chosen transfers and desorption, and not additions or most other reverse steps, which may be faster.", "cycle": {"simulation": "rev-vdW-DF2's at 275 °C", "outcome": "self-limited growth, off the film's composition", "its last cycle's balance for each Ir atom, to two figures, without traces but with side reactions, which an endless supply of gas can make huge": "IrCl(CO)3(g) + 0.56 H2(g) → 0.038 Ir3Si(s) + 0.88 Ir(s) + 3 CO(g) + 1.1 HCl(g)", "route": "One closed route along that cycle's net flows, for one unit of Ir. Others run beside it, so its net reaction needn't be the balance. On balance this route takes up no Si2Cl6.", "net": {"reaction": "IrCl(CO)3(g) + 1/2 H2(g) → Ir(s) + 3 CO(g) + HCl(g)", "electronic energy, and free energy at 200, 300 and 400 °C with each gas at 1 bar, in eV": {"rev-vdW-DF2": [1.93, 0.15, -0.19, -0.52], "r²SCAN+rVV10": [2.02, 0.24, -0.1, -0.43], "optB88-vdW": [1.97, 0.2, -0.14, -0.48], "RPBE": [2.04, 0.26, -0.08, -0.42]}, "agreement": "The functionals agree on the sign at 300 °C, where they differ by up to 0.11 eV, or 86% of its mean size.", "by_other_methods": {"about": "Enthalpy at 298 K, partly from measurement. The gases and the solid's free atoms are in each method, in Gaussians, with rev-vdW-DF2's vibrations. The atoms condense by their elements' measured enthalpies of sublimation (CRC Handbook, 2000), and a compound forms from its elements in rev-vdW-DF2. It has no spin–orbit coupling, whose lowering of a heavy atom would put deposition further downhill. No rate or simulation uses it. Against the tabulated enthalpies of 12 reductions of gaseous halides and oxides by H₂, the mean absolute error was 0.46 eV (20% of the mean size) in ωB97M-V, 0.55 (23%) in ωB97M(2) and 0.35 (15%) in CCSD(T). So ωB97M-V missed our pass mark (0.5 eV and 15%). On the 26 reactions by which the slabs' methods were checked, the mean absolute error was 0.72 eV (21% of the mean size) in ωB97M-V, 0.85 (25%) in ωB97M(2) and 0.32 (9.4%) in CCSD(T). On the 3 that burn ligands, the mean absolute error was 1.68 eV (2.7% of the mean size) in ωB97M-V, 1.68 (2.7%) in ωB97M(2) and 0.32 (2.1%) in CCSD(T) (on the 1 that gave a value). No scored case had Rh or Ir.", "enthalpy_at_25_°C_eV": {"CCSD(T)": 1.29, "ωB97M-V": 1.04, "ωB97M(2)": 1.8}}}, "doses": [{"dose": "IrCl(CO)3", "sum": "IrCl(CO)3(g) → Ir(s) + 3 CO(g) + Cl*", "steps": [{"step": "IrCl(CO)3(g) → IrCl(CO)3*", "rev-vdW-DF2": [-2.97, 0.0, 3.7, 3.6, 3.6], "r²SCAN+rVV10": [-3.44, 0.0, 3.7, 3.6, 3.6], "optB88-vdW": [-2.88, 0.0, 3.7, 3.6, 3.6], "RPBE": [-1.57, 0.0, 3.7, 3.6, 3.6]}, {"step": "IrCl(CO)3* → IrCl(CO)2* + CO*", "rev-vdW-DF2": [-0.51, 0.05, 12.1, 12.2, 12.3], "r²SCAN+rVV10": [-0.6, 0.02, 12.4, 12.5, 12.5], "optB88-vdW": [-0.44, 0.06, 12.0, 12.2, 12.2], "RPBE": [-0.65, 0.01, 12.5, 12.6, 12.6], "bonds_at_the_saddle": "Ir–C 2.55 Å", "log10_prefactor": 12.7}, {"step": "IrCl(CO)2* → IrCl(CO)* + CO*", "rev-vdW-DF2": [0.07, 0.61, 5.7, 6.8, 7.6], "r²SCAN+rVV10": [0.25, 0.71, 4.7, 5.9, 6.9], "optB88-vdW": [0.07, 0.59, 5.9, 6.9, 7.7], "RPBE": [0.4, 4.0, 5.4, 6.4], "bonds_at_the_saddle": "Ir–C 2.88 Å", "log10_prefactor": 12.1}, {"step": "IrCl(CO)* → IrCl* + CO*", "rev-vdW-DF2": [0.6, 1.1, 1.0, 3.1, 4.5], "r²SCAN+rVV10": [0.7, 1.13, 0.8, 2.9, 4.3], "optB88-vdW": [0.57, 1.07, 1.4, 3.3, 4.7], "RPBE": [0.64, 0.84, 3.8, 5.4, 6.5], "bonds_at_the_saddle": "Ir–C 2.62 Å", "log10_prefactor": 12.8}, {"step": "IrCl* → Ir* + Cl*", "rev-vdW-DF2": [0.05, 0.32, 8.8, 9.4, 9.8], "r²SCAN+rVV10": [0.04, 0.36, 8.3, 9.0, 9.5], "optB88-vdW": [0.03, 0.34, 8.6, 9.3, 9.7], "RPBE": [-0.02, 0.36, 8.4, 9.1, 9.5], "bonds_at_the_saddle": "Ir–Cl 2.75 Å", "log10_prefactor": 12.2}, {"step": "CO* → CO(g)", "times": "3", "rev-vdW-DF2": [1.51, 1.51, 0.9, 3.5, 5.4], "r²SCAN+rVV10": [1.62, 1.62, -0.3, 2.5, 4.5], "optB88-vdW": [1.44, 1.44, 1.6, 4.1, 5.9], "RPBE": [1.07, 1.07, 5.5, 7.3, 8.6], "log10_prefactor": 16.8}, {"step": "Ir* → Ir(s)", "reaction_energy_eV": {"rev-vdW-DF2": -1.2, "r²SCAN+rVV10": -1.33, "optB88-vdW": -1.1, "RPBE": -1.08}}]}, {"dose": "H2", "sum": "1/2 H2(g) + Cl* → HCl(g)", "steps": [{"step": "H2(g) → H2*", "times": "1/2", "rev-vdW-DF2": [-0.06, 0.0, 5.8, 5.7, 5.7], "r²SCAN+rVV10": [-0.07, 0.0, 5.8, 5.7, 5.7], "optB88-vdW": [-0.07, 0.0, 5.8, 5.7, 5.7], "RPBE": [0.02, 0.02, 5.8, 5.7, 5.7]}, {"step": "H2* → 2 H*", "times": "1/2", "rev-vdW-DF2": [-0.66, 0.42, 6.4, 7.2, 7.7], "r²SCAN+rVV10": [-0.99, 0.4, 6.6, 7.3, 7.8], "optB88-vdW": [-0.51, 0.43, 6.4, 7.1, 7.7], "RPBE": [-0.48, 0.53, 5.3, 6.2, 6.9], "bonds_at_the_saddle": "H–H 0.79 Å", "log10_prefactor": 10.9}, {"step": "Cl* + H* → HCl*", "rev-vdW-DF2": [1.39, 1.47, -1.6, 1.0, 2.8], "r²SCAN+rVV10": [1.67, 1.75, -4.6, -1.4, 0.7], "optB88-vdW": [1.33, 1.43, -1.2, 1.3, 3.1], "RPBE": [1.32, 1.55, -2.4, 0.3, 2.2], "bonds_at_the_saddle": "Cl–H 1.55 Å", "log10_prefactor": 13.9}, {"step": "HCl* → HCl(g)", "rev-vdW-DF2": [0.34, 0.34, 10.9, 11.4, 11.7], "r²SCAN+rVV10": [0.39, 0.39, 10.3, 10.9, 11.4], "optB88-vdW": [0.36, 0.36, 10.6, 11.2, 11.6], "RPBE": [0.0, 0.0, 13.0, 13.1, 13.1], "log10_prefactor": 14.4}]}]}, "competing_reactions": {"fastest_steps_of_each_reactant_and_ligand": {"IrCl(CO)3*": [{"step": "IrCl(CO)3* → Ir(CO)3* + Cl*, with no saddle by assumption", "note": "Many starts of IrCl(CO)3* fell apart as they relaxed on the learned potential PET-MAD, so the simulation lets it split and rejoin with no saddle, beside any path that has one. DFT didn't test that.", "reaction_energy_eV": {"rev-vdW-DF2": -0.9, "r²SCAN+rVV10": -1.04, "optB88-vdW": -0.7, "RPBE": -0.76}}, {"step": "IrCl(CO)3* → IrCl(CO)2* + CO*", "values": "as above"}, {"step": "IrCl(CO)3* → Ir(CO)3* + Cl*", "rev-vdW-DF2": [-0.9, 0.3, 8.2, 8.8, 9.1], "r²SCAN+rVV10": [-1.04, 0.27, 8.6, 9.1, 9.4], "optB88-vdW": [-0.7, 0.44, 6.7, 7.5, 8.0], "RPBE": [-0.76, 0.55, 5.6, 6.6, 7.3], "bonds_at_the_saddle": "Ir–Cl 2.86 Å", "log10_prefactor": 11.4}, {"step": "IrCl(CO)3* → IrCl(CO)3(g)", "rev-vdW-DF2": [2.97, 2.97, -12.9, -7.5, -3.8], "r²SCAN+rVV10": [3.44, 3.44, -17.9, -11.7, -7.4], "optB88-vdW": [2.88, 2.88, -12.0, -6.8, -3.2], "RPBE": [1.57, 1.57, 1.9, 4.7, 6.6], "log10_prefactor": 18.5}], "Si2Cl6*": [{"step": "Si2Cl6* → Si2Cl6(g)", "rev-vdW-DF2": [0.56, 0.56, 11.6, 12.4, 13.0], "r²SCAN+rVV10": [0.66, 0.66, 10.5, 11.5, 12.2], "optB88-vdW": [0.72, 0.72, 9.9, 11.0, 11.8], "RPBE": [-0.4, 0.0, 13.0, 13.1, 13.1], "log10_prefactor": 17.3}, {"step": "Si2Cl6* → SiCl2SiCl3* + Cl*", "rev-vdW-DF2": [-1.86, 0.68, 5.2, 6.4, 7.3], "r²SCAN+rVV10": [-2.12, 0.74, 4.5, 5.9, 6.8], "optB88-vdW": [-1.63, 0.72, 4.8, 6.1, 7.0], "RPBE": [-1.2, 1.11, 0.7, 2.7, 4.1], "bonds_at_the_saddle": "Si–Cl 2.25 Å", "log10_prefactor": 12.4}, {"step": "Si2Cl6* → 2 SiCl3*", "note": "Its top isn't a converged saddle, but is held where a learned potential's was.", "rev-vdW-DF2": [-2.55, 4.4, 5.8, 6.8], "r²SCAN+rVV10": [-2.87, 0.82, 3.8, 5.3, 6.4], "optB88-vdW": [-2.31, 0.82, 3.8, 5.3, 6.4], "RPBE": [-1.76, 1.14, 0.4, 2.5, 4.0], "log10_prefactor": 12.6}], "H2*": [{"step": "H2* → H2(g)", "rev-vdW-DF2": [0.06, 0.06, 11.8, 11.7, 11.6], "r²SCAN+rVV10": [0.07, 0.07, 11.6, 11.6, 11.5], "optB88-vdW": [0.07, 0.07, 11.7, 11.6, 11.6], "RPBE": [-0.02, 0.0, 12.6, 12.4, 12.2], "log10_prefactor": 12.2}, {"step": "H2* → 2 H*", "values": "as above"}, {"step": "H2* + Cl* → HCl* + H*", "rev-vdW-DF2": [0.73, 0.94, 0.3, 1.9, 3.0], "r²SCAN+rVV10": [0.68, 0.92, 0.5, 2.1, 3.2], "optB88-vdW": [0.82, 1.02, -0.5, 1.2, 2.4], "RPBE": [0.84, 1.05, -0.8, 1.0, 2.2], "bonds_at_the_saddle": "H–H 1.14 Å, H–Cl 1.49 Å", "log10_prefactor": 10.2}], "CO*": [{"step": "CO* → CO(g)", "values": "as above"}, {"step": "CO* → C* + O*", "rev-vdW-DF2": [1.82, 2.46, -13.0, -8.5, -5.4], "r²SCAN+rVV10": [1.65, 2.65, -15.1, -10.2, -6.8], "optB88-vdW": [1.86, 2.35, -11.9, -7.6, -4.6], "RPBE": [1.94, 2.48, -13.2, -8.7, -5.5], "bonds_at_the_saddle": "C–O 2.24 Å", "log10_prefactor": 13.1}]}, "the_precursor_alone": {"about": "One dose and purge of the precursor on the clean face at 400 °C, in rev-vdW-DF2's simulation.", "gases_given_off_less_taken_up_per_nm2": {"CO(g)": 110, "IrCl(CO)3(g)": -35, "SiCl2(g)": 2.8, "Cl2(g)": 2.4, "SiCl4(g)": 1.6}, "left_on_each_nm2": {"Cl*": 9.1, "SiCl3*": 3.0}, "doubt": "For its gases to leave at 400 °C, the model's crowding has to weaken their binding: Cl2's by at least 2.2 eV. On a real face they may stay, or react in another way.", "one_of_its_routes": "IrCl(CO)3(g) → Ir(s) + 3 CO(g) + Cl*", "steps": [{"step": "IrCl(CO)3(g) → IrCl(CO)3*", "values": "as above"}, {"step": "IrCl(CO)3* → IrCl(CO)2* + CO*", "values": "as above"}, {"step": "IrCl(CO)2* → IrCl(CO)* + CO*", "values": "as above"}, {"step": "IrCl(CO)* → IrCl* + CO*", "values": "as above"}, {"step": "IrCl* → Ir* + Cl*", "values": "as above"}, {"step": "CO* → CO(g)", "times": "3", "values": "as above"}, {"step": "Ir* → Ir(s)", "values": "as above"}]}, "by_thermodynamics": {"about": "Each reactant's most favourable overall reaction by itself or with the film, whatever its rate, among the calculated solids and this network's gases, by rev-vdW-DF2's free energy at 300 °C.", "IrCl(CO)3": {"reaction": "25/8 IrSi(s) + IrCl(CO)3(g) → 11/8 Ir3Si(s) + 3/2 SiO2(s) + 3 C(s) + 1/4 SiCl4(g)", "electronic energy, and free energy at 200, 300 and 400 °C with each gas at 1 bar, in eV": {"rev-vdW-DF2": [-7.73, -6.29, -6.01, -5.73], "r²SCAN+rVV10": [-8.45, -7.01, -6.74, -6.45], "optB88-vdW": [-7.94, -6.5, -6.23, -5.94], "RPBE": [-5.47, -4.04, -3.76, -3.48]}, "agreement": "The functionals agree on the sign at 300 °C, where they differ by up to 2.98 eV, or 52% of its mean size."}, "Si2Cl6": {"reaction": "2 IrSi(s) + Si2Cl6(g) → 1/2 Ir4Si5(s) + 3/2 SiCl4(g)", "electronic energy, and free energy at 200, 300 and 400 °C with each gas at 1 bar, in eV": {"rev-vdW-DF2": [-0.34, -0.56, -0.59, -0.63], "r²SCAN+rVV10": [-0.44, -0.66, -0.7, -0.73], "optB88-vdW": [-0.28, -0.49, -0.53, -0.57], "RPBE": [-0.38, -0.59, -0.63, -0.67]}, "agreement": "The functionals agree on the sign at 300 °C, where they differ by up to 0.17 eV, or 28% of its mean size."}, "H2": "none"}, "decomposition_in_the_gas": {"method": "Single points in Gaussian bases in our DFT code, on PBE0-D3(BJ) structures, for the single steps that a search with the learned potential OrbMol-v2 found likeliest. Saddles have transition-state theory's rates, and bonds that break without one a ceiling, from rejoining at every collision. The rates are for 10 Pa of the vapour in 100 Pa of N2, and are forward ones alone, so less is lost where the products rejoin. Surfaces, chains and routes of several steps aren't counted, and can be far faster. Against 5 measured rates of silanes' and aluminium alkyls' eliminations at high pressure, the rates were off by a mean factor of 18.1 in ωB97M-V, 19.8 in PBE0-D3(BJ) and 86.0 in r²SCAN-D4. As free-energy barriers, in ωB97M-V, 8 differences between them of over 0.2 eV (0.68 on average) were 29% off, and 100% had the right sign. So ωB97M-V missed our pass mark (tenfold, with differences under 50% off and 85% right in sign). No transition metal's rate was checked, nor the slowing at low pressure. These rates aren't in the simulation.", "IrCl(CO)3": {"fastest_at_400_°C": "IrCl(CO)3 → IrCl(CO)2 + CO", "log10 of a ceiling on the calculated channels' forward rate per second at 200, 300 and 400 °C": {"ωB97M-V": [0.7, 2.7, 3.9], "PBE0-D3(BJ)": [-0.1, 2.1, 3.5], "r²SCAN-D4": [0.0, 2.2, 3.6], "ωB97M(2)": [0.2, 2.4, 3.7], "CCSD(T)": [1.0, 2.9, 4.1]}}, "Si2Cl6": {"fastest_at_400_°C": "Si2Cl6 → SiCl4 + SiCl2", "log10 of the calculated channels' forward rate per second at 200, 300 and 400 °C": {"ωB97M-V": [-7.2, -3.5, -1.0], "PBE0-D3(BJ)": [-7.7, -3.9, -1.3], "r²SCAN-D4": [-7.7, -4.0, -1.3], "ωB97M(2)": [-8.3, -4.4, -1.7], "CCSD(T)": [-8.8, -4.8, -2.1]}}, "H2": {"fastest_at_400_°C": "H2 → 2 H", "log10 of a ceiling on the calculated channels' forward rate per second at 200, 300 and 400 °C": {"ωB97M-V": [-39.8, -31.6, -25.8], "PBE0-D3(BJ)": [-38.0, -30.1, -24.5], "r²SCAN-D4": [-39.4, -31.3, -25.6], "ωB97M(2)": [-39.8, -31.6, -25.8], "CCSD(T)": [-40.2, -31.9, -26.1]}}}}, "simulated_growth": {"about": "Simulated every 25 °C. Growth is the metal's atoms a nm² in the last cycle, and counts from 0.15. It's unlimited, as in chemical vapour deposition, if it's over 30 or if a dose of the precursor by itself still deposits over a quarter as much after 200 to 1,900 s of it, on the shared steps, which lack any traps or routes that this cycle's add. That deposit may then still be changing, by tenfold or more. What one reactant deposits otherwise is named at about that share, and etching is a net loss of the metal. Such rates assume an endless supply of gas. Self-limited growth needn't be saturated, since the cycle may clear the residues that stop a reactant by itself. A window is where growth is self-limited, the metal's share of the deposit is within 9 at.% of the film's, the precursor doesn't go on depositing with its residues, and no foreign solid is named. One is named only if it's favoured at the end of every dose (in unlimited growth, of the precursor's), among the elements and the incomplete set of compounds, nearly all binary, that were calculated. The face also has to hold over one atom a nm² of each of its foreign elements, even if only in whole ligands, so a solid may be favoured within a window too. Of several, the one that gains most for each of its atoms is named, though another may be more stable. All four functionals put every checked deposition from a halide, a carbonyl or RuO4 too far uphill, by about half of its enthalpy's mean size, so a lack of growth, or etching, may be false even where they agree.", "doubt": "Any metal from the precursor by itself grows at this compound face's rates, though it would soon cover the face, so such growth may be false. The precursor's carbon has no sink in the model's main runs, so any that stays shuts the face, and limits the growth by assumption. A lack of deposition by the precursor alone, or a window's upper end, is therefore no sign that it's stable. In the other limit, if its carbon can also become graphite with no barrier, which may be too easy, the precursor alone first goes on depositing at 325 °C in rev-vdW-DF2. Only bare C atoms and chains become graphite, so any other fragments can jam the face, and delay that by over 100 K. Near or below the simulated amounts of Cl*, DFT's layers rebuild the face or react, so their saturation is unsure, and a real face may go on reacting.", "rev-vdW-DF2": {"outcomes": {"50 to 125 °C": "no growth of IrSi", "150 to 375 °C": "self-limited growth, off the film's composition", "400 to 650 °C": "unlimited growth, off the film's composition"}, "°C": [100, 150, 200, 250, 300, 350, 400], "Ir in a cycle": [0, 2.3, 4.2, 7.5, 10, 12, 16], "Si in a cycle": [0, 0, 0.22, 0.3, 0.43, 0.55, 0.65], "Ir from the precursor alone, with no sink for its carbon": [0, 0, 0.023, 0.013, 0.064, 0.63, 5.1], "Ir from the precursor alone, if its residues can form solids, and its carbon graphite, with no barrier": [0, 0, 0.023, 0.013, 0.064, 0.63, 5.1], "C left in broken ligands by its first dose": [0, 0, 0, 0, 0, 0, 0], "at_125_°C_where_the_cycles_give_no_growth": {"left_on_each_nm2": {"H*": 10, "Ir(CO)2*": 2.5, "SiCl2*": 1.8, "Ir(CO)*": 1.6}, "most_limiting_step": "The face is still slowly filling with Cl, of which the doses remove less than they bring."}}, "r²SCAN+rVV10": {"outcomes": {"50 to 175 °C": "no growth of IrSi", "200 to 425 °C": "self-limited growth, off the film's composition", "450 to 650 °C": "unlimited growth, off the film's composition"}, "°C": [100, 150, 200, 250, 300, 350, 400], "Ir in a cycle": [0, 0, 2.6, 4.3, 8.3, 11, 14], "Si in a cycle": [0, 0, 0, 0.23, 0.51, 0.66, 0.78], "Ir from the precursor alone, with no sink for its carbon": [0, 0, 0, 0.029, 0.017, 0.16, 1.3], "Ir from the precursor alone, if its residues can form solids, and its carbon graphite, with no barrier": [0, 0, 0, 0.029, 0.017, 0.16, 1.3], "C left in broken ligands by its first dose": [0, 0, 0, 0, 0, 0, 0], "at_175_°C_where_the_cycles_give_no_growth": {"left_on_each_nm2": {"H*": 10, "Ir(CO)2*": 2.3, "SiCl3*": 1.9, "Ir(CO)*": 1.5}, "most_limiting_step": "The face is still slowly filling with Cl, of which the doses remove less than they bring."}}, "optB88-vdW": {"outcomes": {"50 to 100 °C": "no growth of IrSi", "125 to 400 °C": "self-limited growth, off the film's composition", "425 to 650 °C": "unlimited growth, off the film's composition"}, "°C": [100, 150, 200, 250, 300, 350, 400], "Ir in a cycle": [0, 2.6, 5.3, 8.5, 10, 13, 14], "Si in a cycle": [0, 0, 0.12, 0.64, 0.76, 0.9, 0.88], "Ir from the precursor alone, with no sink for its carbon": [0, 0, 0.0068, 0, 0.018, 0.17, 1.6], "Ir from the precursor alone, if its residues can form solids, and its carbon graphite, with no barrier": [0, 0, 0.0068, 0, 0.018, 0.17, 1.6], "C left in broken ligands by its first dose": [0, 0, 0, 0, 0, 0, 0], "at_100_°C_where_the_cycles_give_no_growth": {"left_on_each_nm2": {"H*": 10, "Ir(CO)2*": 2.2, "SiCl3*": 2.1, "Ir(CO)*": 1.7}, "most_limiting_step": "The face is still slowly filling with Cl, of which the doses remove less than they bring."}}, "RPBE": {"outcomes": {"50 to 100 °C": "no growth of IrSi", "125 to 450 °C": "self-limited growth, off the film's composition", "475 to 650 °C": "unlimited growth, off the film's composition"}, "°C": [100, 150, 200, 250, 300, 350, 400], "Ir in a cycle": [0, 0.8, 0.76, 0.36, 1.1, 2.6, 4.8], "Si in a cycle": [0, 0, 0, 0, 0, 0, 0], "Ir from the precursor alone, with no sink for its carbon": [0, 0.025, 0.02, 0, 0.0052, 0.052, 0.28], "Ir from the precursor alone, if its residues can form solids, and its carbon graphite, with no barrier": [0, 0.025, 0.02, 0, 0.0052, 0.052, 0.28], "still_changing_in_the_last_cycle": "175 and 225 to 250 °C", "C left in broken ligands by its first dose": [0, 0, 0, 0, 0, 0, 0], "at_100_°C_where_the_cycles_give_no_growth": {"left_on_each_nm2": {"H*": 10, "Ir(CO)*": 2.9, "SiCl2*": 2.3, "Ir(CO)2*": 1.5}, "most_limiting_step": "The face is still slowly filling with Cl, of which the doses remove less than they bring."}}, "rev-vdW-DF2, if every adsorbate crowds every other": {"50 to 275 °C": "no growth of IrSi", "300 to 325 °C": "self-limited growth, off the film's composition", "350 °C": "unlimited growth, off the film's composition", "375 °C": "self-limited growth, off the film's composition", "400 to 650 °C": "unlimited growth, off the film's composition"}, "rev-vdW-DF2, if a metal atom can join or leave the film with one halogen, as at a kink": {"50 to 125 °C": "no growth of IrSi", "150 to 375 °C": "self-limited growth, off the film's composition", "400 to 650 °C": "unlimited growth, off the film's composition"}}, "one_simulated_cycle": {"about": "Cycle 27 of rev-vdW-DF2's simulation at 275 °C, on each nm². Only the largest amounts are given.", "doses": [{"dose": "IrCl(CO)3", "gases_given_off_less_taken_up": {"CO(g)": 28, "IrCl(CO)3(g)": -9.3, "HCl(g)": 0.057}, "left_after_its_purge": {"Cl*": 10, "SiCl3*": 0.58}, "change_in_solids": {"Ir(s)": 11, "Ir3Si(s)": -0.55}}, {"dose": "Si2Cl6", "gases_given_off_less_taken_up": {"Si2Cl6(g)": -0.19}, "left_after_its_purge": {"Cl*": 10, "SiCl3*": 0.96}, "change_in_solids": {}}, {"dose": "H2", "gases_given_off_less_taken_up": {"HCl(g)": 10, "H2(g)": -5.2}, "left_after_its_purge": {"Cl*": 2.7, "H*": 0.057}, "change_in_solids": {"Ir(s)": -2.8, "Ir3Si(s)": 0.91, "Ir2Si(s)": 0.025}}]}, "simulated_window_up_to_400_°C": {"rev-vdW-DF2": "none", "r²SCAN+rVV10": "none", "optB88-vdW": "none", "RPBE": "none", "agreement": "No functional has one.", "rev-vdW-DF2, if every adsorbate crowds every other": "none", "rev-vdW-DF2, if a metal atom can join or leave the film with one halogen, as at a kink": "none", "self-limited growth, without the window's other conditions": {"rev-vdW-DF2": "150 to 375 °C", "r²SCAN+rVV10": "200 to 400 °C", "optB88-vdW": "125 to 400 °C", "RPBE": "125 to 400 °C"}}}